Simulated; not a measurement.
{"material": "amorphous Zr₀.₇Ca₀.₃O₁.₇ on Si₃Ge", "family": "amorphous insulators on silicon, germanium and other cubic channels", "design": {"channel": "Si3Ge", "host": "Zr", "guest": "Ca", "share": 0.3, "nitrogen": 0}, "what": "one cell of amorphous Zr₀.₇Ca₀.₃O₁.₇", "formula": "Ca11Zr26O63", "method": "Quenched from the melt with the learned potential PET-MAD, which also gave the vibrations, and relaxed with its cell in r²SCAN (our DFT code). The gap with vibrations is from one snapshot, so its difference from the gap at rest is noisy. A gap is at Γ. It passes over one filled level for every 20 anions, and up to as many empty ones that are spread over fewer than ten atoms. The optical permittivity is from r²SCAN in VASP.", "check_against_measurements": {"summary": "This method failed its check, against internal photoemission from one group on 12 channels and photoemission from seven groups on silicon. Between channels, a change in the insulator's conduction edge over the channel's valence edge was 0.68 eV off (root mean square), where 0.5 was allowed and predicting no change gives 0.70. A change of insulator was 0.69 eV off for electrons, against 0.64, and 0.87 for holes, against 0.92. Without silica, both were about twice as far off as predicting no change. Against internal photoemission, the conduction edges of insulators other than silica lay 0.5 eV too low on silicon, on average, and 0.5 eV too high on germanium. Barriers for holes were 0.7 eV too high on average, and Al₂O₃'s and HfO₂'s on silicon 0.9 to 2.3 eV too high. Nine of the alloy channels weren't compared, SiGe among them. The channel's gap, which the barrier for electrons subtracts, is unchecked, as are the density, the permittivity and the bonds.", "properties": {}}, "caveats": ["By our own rule, a cell is partly crystallised if its cations' strongest Bragg peak is over half a perfect crystal's. Glassy ones have 0.15 to 0.4 of it, and some lie between.", "The hybrid's gaps of these glasses can miss those of real films by about 2 eV either way. Silica's is 9.9 eV against a measured 8.9 (Afanas'ev and Stesmans, 2000)."], "quench_ps": 13.8, "partly_crystallised": false, "density_g_cm3": 4.344, "optical_permittivity_zz": 3.85, "gap_ev": {"r2scan": 4.362, "hse06": 5.44, "dielectric_dependent_pbe0": 6.3, "dielectric_dependent_pbe0_with_vibrations": 5.887}, "cations": {"Ca": {"anions_around": 5.636, "median_bond_angstrom": 2.405}, "Zr": {"anions_around": 6.0, "median_bond_angstrom": 2.101}}, "largest_force_left_ev_angstrom": 0.04, "structure_from_learned_potential": {"lattice_angstrom": [[11.348, 0.0, 0.0], [0.0, 11.348, 0.0], [0.0, 0.0, 11.348]], "sites_fractional": [["O", 0.6768, 0.0583, 0.1143], ["Ca", 0.986, 0.1973, 0.5412], ["Zr", 0.7479, 0.3296, 0.5788], ["Zr", 0.6504, 0.4036, 0.016], ["O", 0.071, 0.8635, 0.9455], ["O", 0.8854, 0.4611, 0.656], ["O", 0.5306, 0.1261, 0.3101], ["Ca", 0.8258, 0.2415, 0.2332], ["Ca", 0.219, 0.3563, 0.381], ["Zr", 0.7515, 0.5827, 0.6903], ["O", 0.7721, 0.0184, 0.899], ["O", 0.6721, 0.5909, 0.0469], ["Zr", 0.121, 0.8658, 0.1199], ["Zr", 0.4274, 0.8666, 0.0221], ["O", 0.5947, 0.9228, 0.727], ["O", 0.6698, 0.3754, 0.1901], ["O", 0.8584, 0.6009, 0.2922], ["O", 0.7345, 0.8395, 0.2057], ["Zr", 0.7618, 0.7443, 0.3781], ["O", 0.0811, 0.2303, 0.9607], ["Zr", 0.8272, 0.9668, 0.0755], ["Ca", 0.9013, 0.1752, 0.8543], ["O", 0.6593, 0.4821, 0.5651], ["O", 0.3646, 0.7655, 0.4182], ["O", 0.1701, 0.0379, 0.0868], ["Zr", 0.07, 0.4056, 0.9678], ["O", 0.4594, 0.6914, 0.0579], ["Zr", 0.6406, 0.9924, 0.2861], ["O", 0.6814, 0.5064, 0.8366], ["Zr", 0.2479, 0.7563, 0.7486], ["O", 0.4842, 0.4737, 0.957], ["O", 0.8118, 0.186, 0.6654], ["Zr", 0.6669, 0.0681, 0.6399], ["O", 0.6145, 0.6479, 0.3118], ["O", 0.2905, 0.1042, 0.747], ["O", 0.3548, 0.868, 0.6577], ["O", 0.0308, 0.1579, 0.3174], ["Zr", 0.3297, 0.4749, 0.8759], ["O", 0.5021, 0.8889, 0.1992], ["O", 0.0161, 0.9996, 0.5217], ["O", 0.4767, 0.0259, 0.9481], ["Zr", 0.9464, 0.831, 0.5991], ["Zr", 0.7376, 0.8489, 0.8184], ["O", 0.6281, 0.7076, 0.743], ["O", 0.3371, 0.0339, 0.4004], ["O", 0.9147, 0.8289, 0.4185], ["Ca", 0.2183, 0.0022, 0.5678], ["O", 0.5845, 0.1432, 0.7752], ["O", 0.9614, 0.9099, 0.184], ["Ca", 0.1763, 0.6922, 0.4351], ["O", 0.0134, 0.6585, 0.5575], ["O", 0.5321, 0.2646, 0.0213], ["Zr", 0.6108, 0.7151, 0.1506], ["O", 0.1096, 0.6455, 0.8203], ["O", 0.6211, 0.2175, 0.5256], ["O", 0.8112, 0.9328, 0.667], ["O", 0.8428, 0.3264, 0.4359], ["O", 0.1526, 0.8783, 0.3181], ["O", 0.8077, 0.0528, 0.3251], ["Zr", 0.214, 0.2689, 0.69], ["O", 0.0009, 0.3706, 0.1467], ["O", 0.8354, 0.8099, 0.9736], ["O", 0.056, 0.6942, 0.1065], ["O", 0.2378, 0.2639, 0.2052], ["O", 0.0692, 0.169, 0.7218], ["Zr", 0.3407, 0.8888, 0.3071], ["Zr", 0.9781, 0.9865, 0.3469], ["Zr", 0.9908, 0.5514, 0.1894], ["Zr", 0.4321, 0.0035, 0.767], ["O", 0.6441, 0.8824, 0.4296], ["Ca", 0.9316, 0.5071, 0.4535], ["Zr", 0.5564, 0.6342, 0.8966], ["O", 0.2711, 0.214, 0.5293], ["Ca", 0.1551, 0.0397, 0.8816], ["O", 0.1378, 0.4133, 0.7984], ["Ca", 0.5163, 0.8001, 0.5644], ["O", 0.1097, 0.3881, 0.5635], ["O", 0.355, 0.3488, 0.7636], ["Ca", 0.5931, 0.454, 0.3606], ["O", 0.0985, 0.5326, 0.3274], ["O", 0.1109, 0.8526, 0.6762], ["Zr", 0.4422, 0.174, 0.4611], ["O", 0.2339, 0.621, 0.6243], ["O", 0.9477, 0.5374, 0.9891], ["O", 0.2933, 0.8333, 0.1363], ["O", 0.487, 0.0505, 0.5876], ["O", 0.9161, 0.1182, 0.085], ["O", 0.3834, 0.638, 0.8213], ["Zr", 0.0841, 0.5356, 0.6696], ["O", 0.2212, 0.4637, 0.017], ["O", 0.4272, 0.3385, 0.3761], ["O", 0.5997, 0.8124, 0.9515], ["Zr", 0.0959, 0.1876, 0.1455], ["Zr", 0.6252, 0.1364, 0.9516], ["Ca", 0.4333, 0.2564, 0.1876], ["O", 0.8729, 0.721, 0.7643], ["O", 0.3173, 0.8804, 0.8788], ["O", 0.7753, 0.6915, 0.5419], ["O", 0.7514, 0.2744, 0.9457], ["Zr", 0.9781, 0.7086, 0.9299]]}, "structure_after_r2scan": {"lattice_angstrom": [[11.368, -0.022, -0.042], [-0.022, 11.387, -0.001], [-0.042, -0.001, 11.283]], "sites_fractional": [["O", 0.6781, 0.0581, 0.1145], ["Ca", 0.9873, 0.1986, 0.5419], ["Zr", 0.7484, 0.3258, 0.578], ["Zr", 0.6504, 0.4032, 0.015], ["O", 0.0649, 0.868, 0.9466], ["O", 0.8883, 0.4639, 0.657], ["O", 0.5304, 0.1275, 0.3072], ["Ca", 0.8265, 0.2414, 0.2319], ["Ca", 0.2212, 0.3605, 0.3823], ["Zr", 0.7509, 0.5793, 0.6903], ["O", 0.7703, 0.0165, 0.8991], ["O", 0.6695, 0.5906, 0.049], ["Zr", 0.1191, 0.8674, 0.1211], ["Zr", 0.4253, 0.8661, 0.0212], ["O", 0.5944, 0.9209, 0.7236], ["O", 0.6731, 0.3762, 0.1901], ["O", 0.86, 0.6052, 0.2898], ["O", 0.7324, 0.8409, 0.2047], ["Zr", 0.7615, 0.7456, 0.3769], ["O", 0.0836, 0.2312, 0.9618], ["Zr", 0.8267, 0.9646, 0.075], ["Ca", 0.9012, 0.1733, 0.8587], ["O", 0.6576, 0.4755, 0.5695], ["O", 0.3637, 0.766, 0.4173], ["O", 0.1706, 0.0387, 0.0895], ["Zr", 0.0711, 0.4057, 0.9693], ["O", 0.4579, 0.6913, 0.0564], ["Zr", 0.6395, 0.9942, 0.2862], ["O", 0.681, 0.5053, 0.8385], ["Zr", 0.2504, 0.7551, 0.7467], ["O", 0.4838, 0.474, 0.9595], ["O", 0.8119, 0.1853, 0.6674], ["Zr", 0.667, 0.0663, 0.6392], ["O", 0.6138, 0.6489, 0.3115], ["O", 0.2913, 0.1032, 0.7465], ["O", 0.3572, 0.8667, 0.6561], ["O", 0.0289, 0.1578, 0.3171], ["Zr", 0.3291, 0.4746, 0.8787], ["O", 0.5001, 0.8909, 0.1996], ["O", 0.0181, 0.0016, 0.5227], ["O", 0.4758, 0.0251, 0.9489], ["Zr", 0.9498, 0.8322, 0.6017], ["Zr", 0.7368, 0.8472, 0.8166], ["O", 0.6296, 0.7057, 0.7424], ["O", 0.3386, 0.0351, 0.3979], ["O", 0.9126, 0.8312, 0.4221], ["Ca", 0.2208, 0.0034, 0.5661], ["O", 0.5848, 0.1402, 0.7755], ["O", 0.9594, 0.9079, 0.1858], ["Ca", 0.1753, 0.6922, 0.4345], ["O", 0.0131, 0.6603, 0.5575], ["O", 0.5325, 0.2642, 0.0212], ["Zr", 0.6088, 0.7164, 0.1494], ["O", 0.1109, 0.6482, 0.8205], ["O", 0.6239, 0.2135, 0.5219], ["O", 0.8121, 0.9319, 0.6672], ["O", 0.8445, 0.3266, 0.436], ["O", 0.152, 0.8796, 0.319], ["O", 0.8076, 0.0532, 0.3248], ["Zr", 0.2155, 0.2697, 0.6912], ["O", 0.0008, 0.3704, 0.1468], ["O", 0.833, 0.8071, 0.973], ["O", 0.0563, 0.6957, 0.1064], ["O", 0.2367, 0.2655, 0.2071], ["O", 0.0708, 0.1713, 0.7234], ["Zr", 0.3394, 0.8891, 0.3059], ["Zr", 0.977, 0.987, 0.3482], ["Zr", 0.9912, 0.5523, 0.1878], ["Zr", 0.4327, 0.0033, 0.7657], ["O", 0.6451, 0.8839, 0.4302], ["Ca", 0.9286, 0.5102, 0.4523], ["Zr", 0.5561, 0.6332, 0.8964], ["O", 0.2729, 0.2156, 0.5293], ["Ca", 0.156, 0.0404, 0.8819], ["O", 0.1402, 0.415, 0.8002], ["Ca", 0.518, 0.7978, 0.5635], ["O", 0.1117, 0.3885, 0.5651], ["O", 0.3557, 0.3464, 0.7691], ["Ca", 0.5949, 0.4543, 0.3603], ["O", 0.0974, 0.5337, 0.328], ["O", 0.1143, 0.8537, 0.6756], ["Zr", 0.4428, 0.1748, 0.4595], ["O", 0.2324, 0.6205, 0.6226], ["O", 0.9499, 0.5379, 0.9873], ["O", 0.2911, 0.832, 0.135], ["O", 0.4856, 0.0523, 0.5877], ["O", 0.9171, 0.1156, 0.0816], ["O", 0.384, 0.636, 0.8199], ["Zr", 0.0827, 0.5352, 0.6702], ["O", 0.2216, 0.4647, 0.0207], ["O", 0.4289, 0.3393, 0.3753], ["O", 0.5976, 0.8115, 0.9506], ["Zr", 0.0957, 0.188, 0.1466], ["Zr", 0.6247, 0.1355, 0.9527], ["Ca", 0.4305, 0.2576, 0.1858], ["O", 0.8735, 0.7221, 0.7621], ["O", 0.3151, 0.8794, 0.8779], ["O", 0.7702, 0.6819, 0.537], ["O", 0.7511, 0.2731, 0.9469], ["Zr", 0.9782, 0.7099, 0.9287]]}, "run_times": ["r²SCAN and HSE06 on the channel's crystal in our DFT code (8 atoms): 120 s on 16 vCPUs (Intel Xeon).", "melt, quench and vibrations of the glass with PET-MAD, 6 runs (100 atoms): 851 to 1,569 s each on 4 vCPUs (AMD EPYC, Intel Xeon).", "r²SCAN relaxation of the glass in our DFT code, 6 runs (100 atoms): 178 to 319 s each on 16 vCPUs (Intel Xeon).", "levels of the glass in our DFT code, once with HSE06 and twice with dielectric-dependent PBE0, 6 runs (100 atoms): 159 to 782 s each on 16 vCPUs (AMD EPYC, Intel Xeon).", "melt and quench of the insulator on the channel with PET-MAD, 10 runs (220 atoms): 408 to 1,580 s each on 16 vCPUs (AMD EPYC, Intel Xeon).", "r²SCAN relaxation of the stack in our DFT code, 10 runs (220 atoms): 159 to 404 s each on 16 vCPUs (AMD EPYC, Intel Xeon)."]}